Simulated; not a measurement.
{"formula": "Ba2NdRuO6", "space_group": "Fm-3m", "property": "infrared spectrum", "method": {"name": "r²SCAN, from the harmonic vibrations at Γ and the Born charges, with those charges from Berry phases, and with the electronic permittivity in HSE06", "program": "our DFT code", "known_error": "In our tests of r²SCAN on 200 measured infrared and Raman lines of 41 crystals, half of the frequencies were within 1.6% and nine in ten within 7%, soft ones worst, but no intensity was compared with a measurement; none of those tests used our PAW files with 4f in the core or was on a magnet."}, "notes": ["In our tests HSE06's electronic permittivity was 5% below the measured one in MnO, and 7 to 25% below PBEsol+U's in four oxides.", "By symmetry, the optical modes are A1g + Eg + 2T2g, seen in Raman spectra alone; 4T1u, seen in infrared spectra alone; and T1g + T2u, seen in neither.", "Only a few kinds of bond are examined in naming a mode's motion, so it may also stretch others.", "The magnetic order has less symmetry than the atoms, and the modes are averaged over its domains, so any splitting that it causes is left out.", "The lines are at their harmonic, transverse frequencies, and a negative one is imaginary. Stability away from Γ wasn't calculated. Intensities are areas, averaged over directions and for a mole of the formula as it's written. A relative one has the largest as 100, and is null where symmetry forbids the line. Only the main shares of the kinetic energy are given.", "The remaining notes are on the crystal's structure and ground state.", "Nd is calculated as trivalent, with its 4f electrons held in the core, so their moment and levels are left out. Its PAW file is pslibrary's, regenerated with an added f projector that was set by agreement with VASP.", "r²SCAN can choose the wrong magnetic order, or give one to a crystal that really has none."], "caution": "Some of these results are doubtful; see the notes after them.", "values": {"infrared_active_lines": 4, "strongest_line_cm-1": null, "as_calculated_for_the_unstable_structure": {"strongest_line_cm-1": 534, "its_intensity_km_per_mol": 8078, "total_intensity_km_per_mol": 13661, "highest_polar_longitudinal_frequency_cm-1": 724, "lines": [{"frequency_cm-1": -79, "symmetry": "T1g", "relative_intensity": null, "raman_active": false, "kinetic_energy": "O 100%", "motion": "turns RuO₆ groups"}, {"frequency_cm-1": 87, "symmetry": "T2g", "relative_intensity": null, "raman_active": true, "kinetic_energy": "Ba 99%"}, {"frequency_cm-1": 88, "symmetry": "T1u", "relative_intensity": 14, "raman_active": false, "kinetic_energy": "Ba 54%, O 22%"}, {"frequency_cm-1": 189, "symmetry": "T1u", "relative_intensity": 31, "raman_active": false, "kinetic_energy": "Nd 63%, O 30%"}, {"frequency_cm-1": 229, "symmetry": "T2u", "relative_intensity": null, "raman_active": false, "kinetic_energy": "O 100%", "motion": "bends RuO₆ groups"}, {"frequency_cm-1": 342, "symmetry": "T1u", "relative_intensity": 25, "raman_active": false, "kinetic_energy": "Ru 57%, O 39%", "motion": "bends RuO₆ groups"}, {"frequency_cm-1": 350, "symmetry": "T2g", "relative_intensity": null, "raman_active": true, "kinetic_energy": "O 99%", "motion": "bends RuO₆ groups"}, {"frequency_cm-1": 534, "symmetry": "T1u", "relative_intensity": 100, "raman_active": false, "kinetic_energy": "O 93%", "motion": "stretches Ru–O antisymmetrically"}, {"frequency_cm-1": 574, "symmetry": "Eg", "relative_intensity": null, "raman_active": true, "kinetic_energy": "O 100%", "motion": "stretches Ru–O antisymmetrically"}, {"frequency_cm-1": 775, "symmetry": "A1g", "relative_intensity": null, "raman_active": true, "kinetic_energy": "O 100%", "motion": "stretches Ru–O symmetrically"}]}}, "structure": {"cell": {"a": 8.516}, "sites": [["Ba", "8c", 0.25, 0.25, 0.25], ["Nd", "4a", 0, 0, 0], ["Ru", "4b", 0.5, 0.5, 0.5], ["O", "24e", 0.2708, 0, 0]], "relaxed_in": "r²SCAN", "starting_structure": "a calculated one from the Materials Project"}, "ground_state": {"method": "r²SCAN", "program": "our DFT code", "energy_above_hull_meV_per_atom": 0, "magnetic_order_without_4f_moments": "antiferromagnetic"}, "notes_on_the_results": {"notes": ["No line or strength counts as a value, since the structure is unstable.", "The Born charges, as means over directions and each element's atoms, are 2.72 for Ba, 5.59 for Nd, 6.17 for Ru and −2.86 for O. A line's dipole needn't follow from the mean Born charges, since their principal values run from −5.05 to −1.77 for O. A flat surface's strongest phonon polariton, at which the permittivity is −1, lies at 692 cm⁻¹.", "An imaginary frequency means that in r²SCAN the crystal would distort along that vibration. Moving the atoms along the vibration at 79i cm⁻¹ would lower the space group to I4/m, R-3 or C2/m, or further, depending on how its components are combined.", "The remaining notes are on the crystal's structure and ground state.", "Without a U, the gap in r²SCAN of a compound with moments on an open d shell can be several times too narrow.", "The ground state leaves out spin–orbit coupling, which is strong on Ru, and can change or remove the moments, and with them the order and any gap."]}, "run_times": {"this_property": ["Our DFT code, r²SCAN finite-difference Γ-point phonons with their ground state (20 atoms, 72 k-points, spin-polarised): 9.8 min on 16 vCPUs (Intel Xeon).", "Our DFT code, r²SCAN single point with Berry-phase polarisation, 13 runs (20 atoms, 180 k-points, spin-polarised): 15 to 89 s each on 16 vCPUs (Intel Xeon), summing to 10 min.", "Our DFT code, HSE06 single point (20 atoms, 36 k-points, spin-polarised): 5.5 min on 16 vCPUs (Intel Xeon).", "Our DFT code, HSE06 DFPT permittivity and Born charges with their ground state (20 atoms, 36 k-points, 144-point k-mesh for the field's response in a reduced basis, 2×2×2 k-mesh for the exact exchange in that response, spin-polarised): 75 min on 32 vCPUs (Intel Xeon).", "Together these used 47 vCPU-hours."]}}